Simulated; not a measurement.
{"formula": "KPaV2O8", "space_group": "P-3m1", "property": "spin–orbit splittings at the band edges", "method": {"name": "r²SCAN with spin–orbit coupling", "program": "dft", "known_error": "In our tests on 11 semiconductors with no atom heavier than tellurium, r²SCAN's split-off energies were typically 5% under the measured ones (in Carrier and Wei, arXiv:cond-mat/0403409), while its gaps are usually too narrow, and its spin splittings have had only one test against measurement (Sakano et al., arXiv:1205.3005)."}, "notes": ["The bands, and so the gap, were made self-consistent with spin–orbit coupling, with no atom moved.", "The crystal has an inversion, which with time reversal keeps every level twofold, so no band's spins are split.", "The remaining notes are on the crystal's structure and ground state.", "Few compounds of Pa have been made, so a missing competing phase is likelier than usual.", "Where empty 5f levels set the gap, that in r²SCAN can be far narrower than a hybrid functional's, and we haven't tested it against measurement."], "values": {"r²SCAN_gap_without_the_coupling_eV": 3.46, "r²SCAN_gap_with_the_coupling_eV": 3.39, "valence_top_at": "Γ", "conduction_bottom_at": "A", "valence_spin_splitting_meV": 0, "valence_spin_splitting_coefficient_α_eV_Å": 0, "conduction_spin_splitting_meV": 0, "conduction_spin_splitting_coefficient_α_eV_Å": 0}, "structure": {"cell": {"a": 5.806, "c": 7.43}, "sites": [["K", "1a", 0, 0, 0], ["Pa", "1b", 0, 0, 0.5], ["V", "2d", "1/3", "2/3", 0.2427], ["O", "2d", "1/3", "2/3", 0.0264], ["O", "6i", 0.1692, 0.8308, 0.321]], "relaxed_in": "r²SCAN", "starting_structure": "a calculated one from the Alexandria database"}, "ground_state": {"method": "r²SCAN", "program": "dft", "energy_above_hull_meV_per_atom": 0, "magnetic_order": "none"}, "notes_on_the_results": {"notes": ["Without the coupling, the conduction edge at A has three levels within 297 meV. With it, the second pair of levels there lies 84 meV higher than the first, and the third 445 meV higher. The closest fit to one threefold level has a split-off energy of 279 meV, with the reverse of the coupling's sign in p orbitals. That doesn't count as a value, since they may be unrelated f levels of Pa.", "Without the coupling, the valence edge isn't a threefold level that lies clear of the other bands, so it gets no split-off energy."]}, "run_times": {"this_property": ["r²SCAN+SOC single point with band energies (12 atoms, 48 k-points, with a search for the band edges over many further k-points): 9 s on 16 vCPUs (Intel Xeon)."]}}